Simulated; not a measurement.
{"formula": "Zr", "space_group": "Fm-3m", "property": "optical response and colour of a metal", "method": {"name": "r²SCAN", "program": "dft", "known_error": "In our tests on 21 metals, its reflectance near 633 nm missed the measured one by 4 percentage points in the median, but by 19 to 28 in copper, TiN and AuAl₂, and in an earlier test by 38 in VN."}, "notes": ["The spectrum is that of independent particles, without local fields or spin–orbit coupling. The free electrons' damping isn't calculated, but taken as 0.1 eV. The transitions between bands are smeared by 0.1 eV, and their lifetimes, which would smooth peaks and dips, are left out.", "A reflectance is a flat surface's at normal incidence, and the colour is that of its mirror reflection in daylight. They and ε are means over polarisations. The film is free-standing and has that mean ε, and the sunlight is AM1.5G. The sphere is far smaller than the wavelength, and a value for a range is a mean over photon energy.", "The lowest plasmon is taken as the first energy at which ε₁ rises through zero with an ε₂ under 2, or under 5 if that zero is sharp. The strongest peak of energy loss can lie far higher.", "The remaining notes are on the crystal's structure and ground state.", "A real form can lie above another if it is made at high pressure or temperature. DFT can also misrank two forms, as r²SCAN puts rutile above anatase, and hcp Co above bcc."], "values": {"unscreened_plasma_energy_of_free_electrons_eV": 6.53, "lowest_plasmon_eV": 7.97, "interband_onset_eV": null, "reflectance_percent": {"450 nm": 52, "550 nm": 54, "633 nm": 59, "650 nm": 60}, "permittivity_at_633_nm": {"ε1": -5.5, "ε2": 18}, "interband_ε2": {"0.5 eV": 21, "0.75 eV": 31, "1 eV": 29, "1.25 eV": 29, "1.5 eV": 27, "2 eV": 17, "3 eV": 16, "5 eV": 6.6}, "plasmonic_quality_−ε1/ε2_at_633_nm": 0.31, "colour_CIELAB": {"L*": 79, "a*": 2, "b*": 2, "C*": 3}, "sunlight_absorbed_by_an_opaque_piece_percent": 36, "daylight_through_a_10_nm_film_percent": 25, "absorption_of_a_small_sphere_in_water_um2_per_um3": {"400 to 700 nm": 15, "700 to 1350 nm": 4.8}, "mean_interband_ε2_from_800_to_2500_nm": 29}, "structure": {"cell": {"a": 4.536}, "sites": [["Zr", "4a", 0, 0, 0]], "relaxed_in": "r²SCAN", "starting_structure": "a calculated one from the Alexandria database"}, "ground_state": {"method": "r²SCAN", "program": "dft", "energy_above_hull_meV_per_atom": 70, "magnetic_order": "none"}, "notes_on_the_results": {"notes": ["With the transitions between bands, the lowest plasmon lies at 7.97 eV, where the mean ε₁ rises through zero and ε₂, with the free electrons' part, is 1.3.", "Up to 8 eV, the mean ε₂ of the transitions between bands has a local peak of 30 at 0.8 eV. It is already over 1 at 0.3 eV, the lowest energy that is looked at, so no onset is given. A clear window, in which it stays under 1 just above the plasmon, is looked for only where the plasmon lies under 5 eV.", "The absorption of a small sphere of it in water has no strong, clear peak between 0.5 and 5 eV, but rises to 65 μm² per μm³ by 5 eV. The sphere's plasmon needs ε₁ near −3.5 and a small ε₂.", "The remaining notes are on the crystal's structure and ground state.", "Another structure of this formula, a measured one (COD 9008523) in space group P6_3/mmc, lies 57 meV per atom below the crystal."]}, "run_times": {"this_property": ["r²SCAN single point with independent-particle optics (1 atom, 14×14×14 k-mesh, 20 bands, k·p interpolation between the k-points): 11 s on 4 vCPUs (AMD EPYC)."]}}